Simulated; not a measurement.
{"formula": "BiAl2S4", "space_group": "P4/nnc", "property": "point defect", "of": {"defect": "S vacancy"}, "method": {"name": "r²SCAN supercell at one k-point, searched from several starting structures in PBEsol, corrected for its size, and set against HSE06's band edges", "program": "VASP 6.6.1, with our DFT code for the band edges and the permittivity, and pydefect 0.10.1 for the correction", "known_error": "Seven anion vacancies' levels were 0.6 eV from measured ones on average; formation energies were 0.5 eV off for Schottky and Frenkel pairs, nearly all in halides, and a like calculation of neutral oxygen vacancies was 0.8 eV off."}, "notes": ["Charges from +2 to −2 were calculated, in a supercell of 56 atoms whose images lie 10.8 Å apart. There, at one mean-value k-point, away from Γ, VASP relaxed 16 defect structures with PBEsol, and then, with r²SCAN, the best at each charge that the defect held. A relaxation stops, often at its first step in the second functional, once it is predicted to gain under 4 meV more in the first or 8 meV in the second, and that gain is counted. One that runs out of steps may have up to 50 meV left. The size correction (after Kumagai and Oba) uses a static permittivity of 7.6 to 15.8 by axis.", "Only the nearest neighbours are listed, so longer bonds may be left out. In such a compound of Bi, HSE06's gap may be too wide as well as too narrow, and the levels' depths err with it. The edges' error also passes into the formation energies of charged states, and of those with a shallow or localised carrier.", "The remaining notes are on the crystal's structure and ground state.", "Without spin–orbit coupling, the gap in r²SCAN of a compound of Pb, Bi or Po can be far wider than the real one, as it is in PbTe and Bi₂Te₃.", "With spin–orbit coupling a gap in r²SCAN is usually too narrow, so it needn't be nearer the real one than the gap without."], "structure": {"origin_choice": 2, "cell": {"a": 7.621, "c": 11.944}, "sites": [["Bi", "4e", 0.25, 0.25, 0.1188], ["Al", "4c", 0.25, 0.75, 0.75], ["Al", "4d", 0.25, 0.75, 0], ["S", "16k", 0.0895, 0.5944, 0.6251]], "relaxed_in": "r²SCAN", "starting_structure": "a calculated one from the Materials Project"}, "values": {"host_band_gap_eV": 3.38, "stable_charges": [2, 0, -1], "transition_levels": [{"charges": "+2/0", "above_valence_band_eV": 1.67, "below_conduction_band_eV": 1.71}, {"charges": "0/-1", "above_valence_band_eV": 2.55, "below_conduction_band_eV": 0.82}], "formation_energy_with_fermi_level_at_valence_band_top_eV": {"+2": -0.86, "+1": 1.25, "0": 2.48, "-1": 5.04, "-2": 8.54}, "formation_energy_with_fermi_level_in_mid_gap_eV": 2.48, "growth_for_these_energies": {"favours_the_defect": "most", "chemical_potentials_from_elements_at_0_K_eV": {"S": -1.02}, "in_equilibrium_with": ["elemental Bi", "solid Al₂S₃ from the Materials Project"]}, "opposite_growth": {"chemical_potentials_from_elements_at_0_K_eV": {"S": -0.1}, "in_equilibrium_with": ["solid Al₂S₃ from the Materials Project", "solid Bi₂S₃ from the Materials Project"], "adds_to_formation_energy_eV": 0.91}, "unpaired_electrons": {"+2": 0, "0": 0, "-1": 1}, "capture_of_a_carrier": {"charge_before": 1, "captures": "hole", "zero_phonon_line_eV": 2.11, "relaxation_energy_eV": 1.02, "mean_phonon_energy_meV": 22, "huang_rhys_factor": 45.9, "classical_barrier_to_nonradiative_capture_eV": 0.29, "emission_peak_if_radiative_eV": 1.09, "emission_width_at_300_K_eV": 0.56}}, "ground_state": {"method": "r²SCAN", "program": "our DFT code", "energy_above_hull_meV_per_atom": 0, "magnetic_order": "none"}, "notes_on_the_results": {"notes": ["Aligned by the mean electrostatic potential, HSE06's valence-band top lies 0.30 eV below r²SCAN's, and its conduction-band bottom 0.11 eV above r²SCAN's, whose gap is 2.97 eV with the supercell's settings. These values leave out spin–orbit coupling, which narrows the ground state's gap by 0.96 eV. Unless it is said below, a deep level stays put while those edges move, so its depth changes by that edge's shift.", "The level (+2/0) takes more than one electron at once (negative U), and there the charge +1 lies 0.44 eV higher.", "At a charge of 0, its 2 nearest Al (at first 2.27 Å away) move about 0.05 Å inwards. At a charge of −1, with one unpaired electron and 61% of the atoms' spin on one Bi, one Bi atom nearby moves 1.0 Å towards the site, and then has 2 S at 2.80 to 3.06 Å, 2 Al at 2.96 Å and 1 Bi at 3.35 Å. At a charge of +2, one Al atom nearby moves 1.4 Å away from the site, and then has 4 S at 2.20 to 2.46 Å, while one other Al atom moves 1.4 Å away from the site.", "At a charge of −2 it or the atoms near it can rearrange, but the best such structure that was found misses being stable by 0.12 eV where it comes nearest: its 2 nearest Al (at first 2.27 Å away) move about 0.2 Å inwards.", "At a charge of +1 the defect can capture a hole from the valence-band top, which frees 2.11 eV. The atoms then move, by 6.6 amu^½ Å in mass-weighted distance, and give 1.02 eV to phonons, so the emission peaks at 1.09 eV. Of that relaxation, 0.21 eV is the correction for the cell's size, mostly for the ions' polarisation beyond it. The motion and its forces are only those within the cell. By the forces that set off that motion, the phonons' mean energy is 22 meV, and so the Huang–Rhys factor is 46. That makes the band 0.35 eV wide at half its height in the cold, and 0.56 eV at 300 K. The two states' parabolas cross 0.29 eV up, which is the classical barrier to capture without light. Any error in HSE06's gap passes into these energies. This capture is at the level (+2/+1), 2.11 eV above the valence-band top and 1.27 eV below the conduction-band bottom. That isn't among the levels above, since the state at a charge of +1 misses being stable by 0.44 eV where it comes nearest. In that state, with one unpaired electron and 79% of the atoms' spin on one Bi, one Al atom nearby moves 1.4 Å away from the site, and then has 4 S at 2.19 to 2.47 Å, while one other Al atom moves 1.3 Å away from the site. Stiff modes rule the phonons' mean energy, so the Huang–Rhys factor is a lower bound. The hole is taken from its band's edge, though by this method it first traps itself in this crystal, by 0.30 eV, which would lower the zero-phonon line by as much. In our tests in GaN, this method's emission peaks were 0.15 to 0.9 eV too low.", "With the Fermi level less than 0.43 eV above the valence-band top its energy is below zero, so it would form until it had pushed the Fermi level back."]}, "run_times": {"this_property": ["Our DFT code, r²SCAN single point (28 atoms, 18 k-points): 14 s on 4 vCPUs (AMD EPYC).", "Our DFT code, HSE06 single point with band energies (28 atoms, 18 k-points, bands at 4 k-points): 2.2 min on 32 vCPUs (AMD EPYC).", "Our DFT code, r²SCAN single point with band energies (28 atoms, 32 k-points, bands at 4 k-points): 23 s on 4 vCPUs (AMD EPYC).", "Our DFT code, r²SCAN DFPT Γ-point phonons, permittivity and Born charges with their ground state (28 atoms, 18 k-points, further k-points of its own for the field's response): 62 s on 16 vCPUs (AMD EPYC).", "pydefect, finite-size charge corrections, 18 runs: 2 to 3 s each on 4 vCPUs, summing to 46 s.", "Its runs, timed or not, include those on the perfect crystal, and any on an element, but not those behind its hull of competing phases."]}}